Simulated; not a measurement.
{"formula": "GaAl3P4", "space_group": "P-43m", "property": "a dopant's or impurity's charge states, levels and formation energy", "of": {"defect": "Ir on Al's site"}, "series": ["Guests on Al's site in GaAl3P4 (P-43m)", "Ir on Al's site in different crystals"], "results": {"r²SCAN": {"method": {"name": "r²SCAN supercell at one k-point, searched from several starting structures in PBEsol, corrected for its size, and set against HSE06's band edges, with the energies of the states that are stable or nearly so from a larger supercell of 96 atoms", "program": "VASP 6.6.1 for the supercells and the alignment of the band edges, and our DFT code for the host's permittivities, gap in HSE06 and competing phases, with our own scripts for the search, the relaxations and the size correction", "known_error": "As it's run here, against 33 measured levels of 4d and 5d metals on a site (21 in Si or Ge), this method was 0.18 eV off on average, or 14% of the gap (35% at worst), and mostly too high, where guessing mid-gap is 26% off. Any that it didn't find in the gap (5) count as at its edge. That passed our mark. The tests of the method as it's run here weren't blind: the calculation, and our rules for which values count, were refined after results on those cases had been seen, though nothing was fitted to them. Formation energies were checked only for 8 interstitial 3d metals in Si, and were 0.43 eV (16%) from measured ones on average, and mostly too low.", "formation_energies": "They are VASP's, all lowered by 0.01 eV, which is our DFT code's difference from it on single points at a charge of 0, each with its own elements. That is because VASP's PAW files here are lighter."}, "values": {"host_band_gap_in_HSE06_eV": 2.31, "stable_charges": [2, 1, 0, -1, -2], "transition_levels": [{"charges": "+2/+1", "above_valence_band_eV": 0.43, "below_conduction_band_eV": 1.87}, {"charges": "+1/0", "above_valence_band_eV": 1.02, "below_conduction_band_eV": 1.29}, {"charges": "0/-1", "above_valence_band_eV": 1.56, "below_conduction_band_eV": 0.75}, {"charges": "-1/-2", "above_valence_band_eV": 2.29, "below_conduction_band_eV": 0.02}], "formation_energy_with_fermi_level_at_valence_band_top_eV": {"+2": 1.55, "+1": 1.98, "0": 3.0, "-1": 4.56, "-2": 6.84, "-3": 9.81}, "formation_energy_with_fermi_level_in_mid_gap_eV": 3.0, "growth_for_these_energies": {"favours_the_defect": "most", "chemical_potentials_from_elements_at_0_K_eV": {"Ir": -1.21, "Al": -0.86}, "in_equilibrium_with": ["solid AlP from the Materials Project", "solid IrP₂ from the Materials Project", "solid IrAl from the Materials Project"]}, "unpaired_electrons": {"+2": 0, "+1": 1, "0": null, "-1": null, "-2": null}, "capture_of_a_carrier": {"charge_before": 1, "captures": "electron", "zero_phonon_line_eV": 1.29, "relaxation_energy_eV": 0.19, "mean_phonon_energy_meV": 36, "huang_rhys_factor": 5.4, "classical_barrier_to_nonradiative_capture_eV": 1.59, "emission_peak_if_radiative_eV": 1.1, "emission_width_at_300_K_eV": 0.25}}, "bader_charges": {"method": "Bader's partition of r²SCAN's density in our DFT code, on VASP's structures and spins, in units of e. They are usually much smaller than formal charges.", "by_the_cell's_charge": {"+2": {"guest": -0.14, "atom_that_it_replaces": 2.21, "nearest_neighbours": [{"element": "P", "count": 4, "mean_charge": -1.04, "in_the_perfect_crystal": -1.89}]}, "+1": {"guest": -0.13, "atom_that_it_replaces": 2.21, "nearest_neighbours": [{"element": "P", "count": 4, "mean_charge": -1.16, "in_the_perfect_crystal": -1.89}]}, "0": {"guest": -0.19, "atom_that_it_replaces": 2.21, "nearest_neighbours": [{"element": "P", "count": 4, "mean_charge": -1.25, "in_the_perfect_crystal": -1.89}]}, "−1": {"guest": -0.18, "atom_that_it_replaces": 2.21, "nearest_neighbours": [{"element": "P", "count": 4, "mean_charge": -1.39, "in_the_perfect_crystal": -1.89}]}, "−2": {"guest": -0.31, "atom_that_it_replaces": 2.21, "nearest_neighbours": [{"element": "P", "count": 4, "mean_charge": -1.45, "in_the_perfect_crystal": -1.89}]}}}, "second_code": {"method": "Our DFT code repeated the stable states in r²SCAN as single points on VASP's structures and spins, with its own PAW files and its own energies of the elements. It then searched each for a lower electronic state, with the spin free and the atoms held. The structures, the band edges, any change in a larger supercell and any hydrogen-like estimate are taken from the first calculation, so those aren't checked.", "levels_above_valence_band": {"(+2/+1)": {"VASP_eV": 0.43, "dft_eV": 0.45, "difference_as_percent_of_the_gap": 0.7}, "(+1/0)": {"VASP_eV": 1.02, "dft_eV": 1.02, "difference_as_percent_of_the_gap": 0.2}, "(0/−1)": {"VASP_eV": 1.56, "dft_eV": 1.56, "difference_as_percent_of_the_gap": 0.1}, "(−1/−2)": {"VASP_eV": 2.29, "dft_eV": 2.28, "difference_as_percent_of_the_gap": -0.2}}, "formation_energy_from_the_elements_in_mid_gap": {"VASP_eV": 2.65, "dft_eV": 2.64, "difference_as_percent": -0.2}, "search_by_charge": {"+2": "It found no state more than 0.05 eV lower.", "+1": "It found no state more than 0.05 eV lower.", "0": "It found no state more than 0.05 eV lower.", "−1": "It found no state more than 0.05 eV lower.", "−2": "It found no state more than 0.05 eV lower."}}, "g0w0": {"method": "Our DFT code ran G₀W₀ from r²SCAN, without spin–orbit coupling, on the host's own cell, with a k-mesh of 3×3×3, and on the defect's closed shells, with the supercell's 48 sites and one k-point. A closed shell's quasiparticle gives the level with the atoms held, and our own code corrects that for the cell's size, taking its charge as a point. VASP's energy of the relaxation that follows is added where an electron leaves, and subtracted where one arrives. A level that takes several electrons at once is the mean of its steps. These levels weren't converged in the cell's size or checked against measurements, and a d or f level can depend strongly on the functional from which G₀W₀ starts.", "host's_gap_eV": 2.62, "levels": {"(+2/+1)": {"r²SCAN's_level_as_percent_of_HSE06's_gap": 19, "G₀W₀'s_level_above_its_valence_band_eV": 0.47, "as_percent_of_its_gap": 18, "steps": [{"from_charge": 2, "to_charge": 1, "G₀W₀'s_level_with_the_atoms_held_eV": 0.59, "r²SCAN's_relaxation_energy_eV": 0.21, "change_in_a_larger_supercell_eV": 0.09}]}, "(+1/0)": {"r²SCAN's_level_as_percent_of_HSE06's_gap": 44, "doubt": "Our DFT code warned of this quasiparticle, or it mixes several of r²SCAN's orbitals.", "G₀W₀'s_level_above_its_valence_band_eV": 1.14, "as_percent_of_its_gap": 43, "steps": [{"from_charge": 0, "to_charge": 1, "G₀W₀'s_level_with_the_atoms_held_eV": 0.91, "r²SCAN's_relaxation_energy_eV": 0.19, "change_in_a_larger_supercell_eV": 0.04}]}}}}, "HSE06": {"method": {"name": "HSE06 supercell at one k-point, with the atoms relaxed from where r²SCAN left them after a search in PBEsol, and corrected for its size, with r²SCAN's changes of energy in a larger supercell of 96 atoms", "program": "Our DFT code, after the semilocal runs in VASP 6.6.1, with our own scripts for the search, the relaxations and the size correction", "known_error": "As it's run here, against 33 measured levels of 4d and 5d metals on a site (21 in Si or Ge), this method was 0.12 eV off on average, or 10% of the gap (32% at worst), and mostly too high, where guessing mid-gap is 26% off. Any that it didn't find in the gap (6) count as at its edge. That passed our mark. The tests of the method as it's run here weren't blind: the calculation, and our rules for which values count, were refined after results on those cases had been seen, though nothing was fitted to them."}, "values": {"host_band_gap_eV": 2.31, "stable_charges": [2, 1, 0, -1, -2], "transition_levels": [{"charges": "+2/+1", "above_valence_band_eV": 0.32, "below_conduction_band_eV": 1.99}, {"charges": "+1/0", "above_valence_band_eV": 0.89, "below_conduction_band_eV": 1.42}, {"charges": "0/-1", "above_valence_band_eV": 1.52, "below_conduction_band_eV": 0.79}, {"charges": "-1/-2", "above_valence_band_eV": 2.26, "below_conduction_band_eV": 0.05}], "capture_of_a_carrier": {"charge_before": 1, "captures": "electron", "zero_phonon_line_eV": 1.42, "relaxation_energy_eV": 0.19, "mean_phonon_energy_meV": 36, "huang_rhys_factor": 5.1, "classical_barrier_to_nonradiative_capture_eV": 2.05, "emission_peak_if_radiative_eV": 1.23, "emission_width_at_300_K_eV": 0.25}}}, "DD-RSH-CAM": {"method": {"name": "DD-RSH-CAM supercell at one k-point, with the atoms relaxed from where r²SCAN left them after a search in PBEsol, and corrected for its size, with r²SCAN's changes of energy in a larger supercell of 96 atoms", "program": "Our DFT code, after the semilocal runs in VASP 6.6.1, with our own scripts for the search, the relaxations and the size correction", "known_error": "As it's run here, against 31 measured levels of 4d and 5d metals on a site (21 in Si or Ge), this method was 0.17 eV off on average, or 13% of the gap (32% at worst), and mostly too high, where guessing mid-gap is 25% off. Any that it didn't find in the gap (6) count as at its edge. That passed our mark. It gave no value for 2 more. The tests of the method as it's run here weren't blind: the calculation, and our rules for which values count, were refined after results on those cases had been seen, though nothing was fitted to them."}, "values": {"host_band_gap_eV": 2.46, "stable_charges": [2, 1, 0, -1, -2], "transition_levels": [{"charges": "+2/+1", "above_valence_band_eV": 0.4, "below_conduction_band_eV": 2.06}, {"charges": "+1/0", "above_valence_band_eV": 0.98, "below_conduction_band_eV": 1.48}, {"charges": "0/-1", "above_valence_band_eV": 1.57, "below_conduction_band_eV": 0.89}, {"charges": "-1/-2", "above_valence_band_eV": 2.39, "below_conduction_band_eV": 0.07}], "capture_of_a_carrier": {"charge_before": 1, "captures": "electron", "zero_phonon_line_eV": 1.48, "relaxation_energy_eV": 0.2, "mean_phonon_energy_meV": 35, "huang_rhys_factor": 5.6, "classical_barrier_to_nonradiative_capture_eV": 2.12, "emission_peak_if_radiative_eV": 1.29, "emission_width_at_300_K_eV": 0.25}}}}, "agreement": "The functionals r²SCAN, HSE06 and DD-RSH-CAM agree that this defect can turn positive (a donor level) or negative (an acceptor level), and that it is stable at a charge of +2, +1, 0, −1 and −2. A level counts here however deep it is, and needn't dope the crystal. Of the levels that can be compared, (+2/+1) differs most: r²SCAN, HSE06 and DD-RSH-CAM put it 19%, 14% and 16% of the way up their gaps, and differ by 5% of the gap. These results aren't independent: the hybrids start from r²SCAN's structures and spins, or from each other's, and try no other charge, and r²SCAN takes HSE06's band edges.", "formation_energy_from_the_elements_in_mid_gap": {"about": "The guest comes from its element at 0 K, and any atom that it replaces returns to its own, so no compound limits their chemical potentials. The Fermi level is in the middle of HSE06's gap, and each method has its own lowest charge there. The elements have r²SCAN's structures and magnetic orders in each method, but for weak moments and moves worth under 0.05 eV, and any change that r²SCAN found in a larger supercell is added in each. Unless it's noted otherwise, the r²SCAN and rev-vdW-DF2 values are VASP's, shifted by our DFT code's difference from it on single points in r²SCAN. The HSE06 value comes from the same code and supercells as its levels, with no dispersion forces. The rev-vdW-DF2 value comes from single points in VASP on r²SCAN's structures and spins, at each charge within 0.5 eV of the lowest in r²SCAN. HSE06's and rev-vdW-DF2's formation energies haven't been checked against measurements. HSE06's value rests on elemental Ir, and a hybrid is poorly suited to a metal with partly filled d bands.", "r²SCAN": {"program": "VASP, shifted towards our DFT code", "charge": 0, "energy_eV": 2.64}, "HSE06": {"program": "our DFT code", "charge": 0, "energy_eV": 2.54, "by_charge_with_fermi_level_at_valence_band_top_eV": {"+2": 1.34, "+1": 1.66, "0": 2.54, "−1": 4.06, "−2": 6.32}}, "rev-vdW-DF2": {"program": "VASP, shifted towards our DFT code", "charge": 0, "energy_eV": 2.61}, "agreement": {"on_the_sign": "they agree", "spread_eV": 0.1, "spread_as_percent_of_the_mean_size": 4}}, "explaining_quantities": {"about": "These are for the first supercell, and the charges that came out stable, except those whose energy is only an estimate. Each functional relaxes from the last one's structure, and stops once it's predicted to gain under 8 meV more (16 in r²SCAN, after its first step), so distances may be a few hundredths of an Å off its own minimum, or still the last one's. One k-point can split bonds that should be equal, by as much as 6% for a soft centre in a narrow gap, and so a splitting of that size doesn't show a real distortion. A guest's move off its site may be false too. Orbitals are Kohn–Sham ones at the supercell's one k-point, which misses the band edges, and count from that functional's own valence-band top with no correction for the cell's charge, so they aren't transition levels. The nearest atoms needn't all be bonded.", "host_band_edges_on_r²SCAN's_structure_with_the_mean_potentials_aligned": {"r²SCAN": {"valence_band_top_eV": 0.0, "conduction_band_bottom_eV": 1.94}, "HSE06": {"valence_band_top_eV": -0.29, "conduction_band_bottom_eV": 2.02}}, "host_static_permittivity_in_r²SCAN_principal_values": [10.0, 10.0, 10.0], "r²SCAN": {"moments_and_shares": "within VASP's atomic spheres", "nearest_atoms_of_the_replaced_atom_Å": {"P": [2.37, 2.37, 2.37, 2.37]}, "by_charge": {"+2": {"nearest_atoms_Å": {"P": [2.28, 2.28, 2.29, 2.29]}, "guest_off_its_site_Å": 0.02, "largest_move_of_a_host_atom_Å": 0.09, "the_cell's_moment_μB": 0, "highest_filled_orbital": {"eV": -0.53, "percent_on_the_guest": 17}, "lowest_empty_orbital": {"eV": 0.6, "percent_on_the_guest": 50}}, "+1": {"nearest_atoms_Å": {"P": [2.3, 2.3, 2.31, 2.31]}, "guest_off_its_site_Å": 0.06, "largest_move_of_a_host_atom_Å": 0.12, "the_cell's_moment_μB": 1, "moment_on_the_guest_μB": 0.36, "highest_filled_orbital": {"eV": 0.41, "percent_on_the_guest": 49}, "lowest_empty_orbital": {"eV": 0.9, "percent_on_the_guest": 56}}, "0": {"is_settled": false, "nearest_atoms_Å": {"P": [2.3, 2.3, 2.3, 2.3]}, "guest_off_its_site_Å": 0.14, "largest_move_of_a_host_atom_Å": 0.19, "the_cell's_moment_μB": 0, "highest_filled_orbital": {"eV": 0.77, "percent_on_the_guest": 56}, "lowest_empty_orbital": {"eV": 1.31, "percent_on_the_guest": 55}}, "-1": {"is_settled": false, "nearest_atoms_Å": {"P": [2.33, 2.33, 2.33, 2.33]}, "guest_off_its_site_Å": 0.01, "largest_move_of_a_host_atom_Å": 0.04, "the_cell's_moment_μB": 3, "moment_on_the_guest_μB": 1.21, "highest_filled_orbital": {"eV": 1.0, "percent_on_the_guest": 52}, "lowest_empty_orbital": {"eV": 1.68, "percent_on_the_guest": 61}}, "-2": {"is_settled": false, "nearest_atoms_Å": {"P": [2.31, 2.31, 2.33, 2.33]}, "guest_off_its_site_Å": 0.14, "largest_move_of_a_host_atom_Å": 0.13, "the_cell's_moment_μB": 2, "moment_on_the_guest_μB": 0.82, "highest_filled_orbital": {"eV": 1.5, "percent_on_the_guest": 61}, "lowest_empty_orbital": {"eV": 2.12, "percent_on_the_guest": 60}}}}, "HSE06": {"moments_and_shares": "Hirshfeld's and Voronoi's, in our DFT code", "nearest_atoms_of_the_replaced_atom_Å": {"P": [2.37, 2.37, 2.37, 2.37]}, "by_charge": {"+2": {"nearest_atoms_Å": {"P": [2.26, 2.26, 2.27, 2.27]}, "guest_off_its_site_Å": 0.01, "largest_move_of_a_host_atom_Å": 0.11, "the_cell's_moment_μB": 0, "highest_filled_orbital": {"eV": -0.58, "percent_on_the_guest": 5}, "lowest_empty_orbital": {"eV": 1.03, "percent_on_the_guest": 29}}, "+1": {"nearest_atoms_Å": {"P": [2.28, 2.28, 2.29, 2.29]}, "guest_off_its_site_Å": 0.07, "largest_move_of_a_host_atom_Å": 0.14, "the_cell's_moment_μB": 1, "moment_on_the_guest_μB": 0.4, "highest_filled_orbital": {"eV": 0.32, "percent_on_the_guest": 26}, "lowest_empty_orbital": {"eV": 1.32, "percent_on_the_guest": 32}}, "0": {"nearest_atoms_Å": {"P": [2.29, 2.29, 2.29, 2.3]}, "guest_off_its_site_Å": 0.14, "largest_move_of_a_host_atom_Å": 0.2, "the_cell's_moment_μB": 0, "highest_filled_orbital": {"eV": 0.66, "percent_on_the_guest": 30}, "lowest_empty_orbital": {"eV": 1.8, "percent_on_the_guest": 32}}, "-1": {"no_atom_moved_in_this_functional": true, "nearest_atoms_Å": {"P": [2.33, 2.33, 2.33, 2.33]}, "guest_off_its_site_Å": 0.01, "largest_move_of_a_host_atom_Å": 0.04, "the_cell's_moment_μB": 3, "moment_on_the_guest_μB": 1.4, "highest_filled_orbital": {"eV": 0.95, "percent_on_the_guest": 30}, "lowest_empty_orbital": {"eV": 2.2, "percent_on_the_guest": 34}}, "-2": {"nearest_atoms_Å": {"P": [2.3, 2.3, 2.32, 2.32]}, "guest_off_its_site_Å": 0.15, "largest_move_of_a_host_atom_Å": 0.14, "the_cell's_moment_μB": 2, "moment_on_the_guest_μB": 0.94, "highest_filled_orbital": {"eV": 1.44, "percent_on_the_guest": 35}, "lowest_empty_orbital": {"eV": 2.64, "percent_on_the_guest": 29}}}}, "DD-RSH-CAM": {"moments_and_shares": "Hirshfeld's and Voronoi's, in our DFT code", "nearest_atoms_of_the_replaced_atom_Å": {"P": [2.37, 2.37, 2.37, 2.37]}, "by_charge": {"+2": {"nearest_atoms_Å": {"P": [2.26, 2.26, 2.26, 2.27]}, "guest_off_its_site_Å": 0.01, "largest_move_of_a_host_atom_Å": 0.11, "the_cell's_moment_μB": 0, "highest_filled_orbital": {"eV": -0.59, "percent_on_the_guest": 3}, "lowest_empty_orbital": {"eV": 1.24, "percent_on_the_guest": 28}}, "+1": {"nearest_atoms_Å": {"P": [2.27, 2.27, 2.29, 2.29]}, "guest_off_its_site_Å": 0.06, "largest_move_of_a_host_atom_Å": 0.14, "the_cell's_moment_μB": 1, "moment_on_the_guest_μB": 0.42, "highest_filled_orbital": {"eV": 0.27, "percent_on_the_guest": 24}, "lowest_empty_orbital": {"eV": 1.54, "percent_on_the_guest": 32}}, "0": {"nearest_atoms_Å": {"P": [2.28, 2.29, 2.29, 2.29]}, "guest_off_its_site_Å": 0.15, "largest_move_of_a_host_atom_Å": 0.2, "the_cell's_moment_μB": 0, "highest_filled_orbital": {"eV": 0.62, "percent_on_the_guest": 28}, "lowest_empty_orbital": {"eV": 2.03, "percent_on_the_guest": 31}}, "-1": {"nearest_atoms_Å": {"P": [2.33, 2.33, 2.33, 2.33]}, "guest_off_its_site_Å": 0.0, "largest_move_of_a_host_atom_Å": 0.04, "the_cell's_moment_μB": 3, "moment_on_the_guest_μB": 1.47, "highest_filled_orbital": {"eV": 0.87, "percent_on_the_guest": 28}, "lowest_empty_orbital": {"eV": 2.44, "percent_on_the_guest": 33}}, "-2": {"nearest_atoms_Å": {"P": [2.31, 2.31, 2.32, 2.32]}, "guest_off_its_site_Å": 0.16, "largest_move_of_a_host_atom_Å": 0.14, "the_cell's_moment_μB": 2, "moment_on_the_guest_μB": 1.0, "highest_filled_orbital": {"eV": 1.42, "percent_on_the_guest": 34}, "lowest_empty_orbital": {"eV": 2.89, "percent_on_the_guest": 24}}}}}, "structure": {"host": {"relaxed_in": "r²SCAN", "relaxed_by": "our DFT code", "cell": {"a": 5.473}, "sites": [["Ga", "1a", 0, 0, 0], ["Al", "3c", 0, 0.5, 0.5], ["P", "4e", 0.2502, 0.2502, 0.2502]], "starting_structure": "an ordered model of a disordered alloy, made by putting other elements into a structure from the Materials Project or the Crystallography Open Database and relaxing it with the learned potential PET-OMat"}, "defect_in_r²SCAN": {"supercell_vectors_Å": [[-5.473, -5.473, 5.473], [-5.473, 5.473, 5.473], [-5.473, 0.0, -10.945]], "the_16_nearest_atoms_from_the_guest_by_charge_Å": {"+2": [["P", 1.32, 1.32, 1.32], ["P", -1.31, 1.32, -1.33], ["P", 1.32, -1.32, -1.32], ["P", -1.32, -1.33, 1.32], ["Al", -2.74, -2.74, -0.07], ["Al", -2.74, 0.05, 2.75], ["Al", 2.75, -2.74, 0.06], ["Al", -2.75, 2.75, 0.04], ["Ga", 0.07, -2.75, 2.75], ["Al", -2.75, -0.06, -2.75], ["Al", 2.76, -0.06, 2.74], ["Ga", -0.06, -2.75, -2.76], ["Al", 2.76, 2.75, -0.06], ["Al", 2.75, 0.05, -2.76], ["Ga", -0.04, 2.75, 2.76], ["Ga", 0.06, 2.75, -2.77]], "+1": [["P", 1.34, 1.35, 1.28], ["P", -1.35, 1.36, -1.27], ["P", 1.41, -1.24, -1.34], ["P", -1.4, -1.23, 1.35], ["Ga", -0.04, -2.65, -2.71], ["Ga", 0.04, -2.65, 2.71], ["Al", -2.77, -2.67, -0.01], ["Al", 2.77, -2.67, 0.03], ["Al", -2.76, 0.02, -2.71], ["Ga", 0.01, 2.77, -2.71], ["Al", 2.76, 0.02, 2.72], ["Ga", -0.01, 2.77, 2.72], ["Al", 2.78, 0.1, -2.76], ["Al", 2.76, 2.79, -0.04], ["Al", -2.78, 0.1, 2.77], ["Al", -2.76, 2.8, 0.05]], "0, not settled": [["P", 1.36, 1.38, 1.23], ["P", 1.48, -1.13, -1.34], ["P", -1.38, 1.39, -1.2], ["P", -1.47, -1.12, 1.37], ["Ga", -0.01, -2.52, -2.65], ["Ga", 0.02, -2.52, 2.67], ["Al", -2.79, -2.58, 0.03], ["Al", 2.8, -2.59, 0.0], ["Ga", -0.02, 2.79, -2.64], ["Al", -2.76, 0.12, -2.68], ["Ga", 0.02, 2.79, 2.66], ["Al", 2.76, 0.11, 2.7], ["Al", 2.82, 0.16, -2.76], ["Al", 2.76, 2.85, -0.03], ["Al", -2.82, 0.16, 2.79], ["Al", -2.77, 2.86, 0.06]], "-1, not settled": [["P", 1.35, -1.34, -1.35], ["P", 1.34, 1.35, 1.35], ["P", -1.34, 1.35, -1.35], ["P", -1.34, -1.35, 1.35], ["Al", -2.71, 0.02, -2.72], ["Al", -2.72, -2.72, 0.01], ["Al", 2.72, 0.02, 2.72], ["Al", -2.72, -0.01, 2.72], ["Al", 2.72, -2.72, -0.01], ["Al", -2.71, 2.73, -0.01], ["Al", 2.72, -0.01, -2.73], ["Al", 2.71, 2.73, 0.01], ["Ga", 0.01, 2.73, 2.72], ["Ga", -0.03, -2.73, 2.73], ["Ga", -0.01, 2.73, -2.73], ["Ga", 0.03, -2.73, -2.73]], "-2, not settled": [["P", 1.42, -1.19, -1.39], ["P", -1.42, -1.18, 1.4], ["P", -1.32, 1.43, -1.28], ["P", 1.31, 1.42, 1.29], ["Ga", 0.05, -2.57, -2.71], ["Ga", -0.05, -2.57, 2.71], ["Al", 2.73, -2.57, -0.04], ["Al", -2.73, -2.57, 0.05], ["Al", -2.71, 0.17, -2.69], ["Al", 2.7, 0.16, 2.7], ["Ga", -0.04, 2.82, -2.68], ["Al", 2.76, 0.11, -2.75], ["Ga", 0.04, 2.82, 2.69], ["Al", -2.76, 0.11, 2.76], ["Al", 2.7, 2.84, 0.03], ["Al", -2.7, 2.84, -0.01]]}}}, "notes": {"on all the methods": ["Charges from +2 to −4 were calculated, in a supercell of 48 atoms whose images lie 9.5 Å apart. There, at one mean-value k-point, away from Γ, VASP relaxed 55 defect structures with PBEsol, and then, with r²SCAN, the best at each charge that the defect held. A relaxation stops, often at its first step in the second functional, once it is predicted to gain under 4 meV more in the first or 8 meV in the second (16 after its first step), and that gain is counted. One that runs out of steps may have up to 50 meV left. The size correction (after Kumagai and Oba) uses a static permittivity of 10.0. Of the structures in PBEsol, 28 began from random distortions, at charges of +2, +1, 0, −1 and −2. Where PBEsol left other forms near the best there, the lowest few were relaxed in r²SCAN too. That stage found no clearly lower state that is counted.", "An electron that might trap itself beside it wasn't sought.", "Only the nearest neighbours are listed, so longer bonds may be left out.", "Every value leaves out spin–orbit coupling, which in r²SCAN narrows the host's gap by 0.02 eV (1%). It is strong in the 5d shell of Ir, so any level or spin that involves that shell is less sure.", "The host was relaxed with its symmetry kept. On a coarser k-mesh that both codes took, VASP's gap with the supercell's PAW files differs from our DFT code's in HSE06 by +0.003 eV (+0.1%), and in DD-RSH-CAM by +0.009 eV (+0.4%).", "DD-RSH-CAM's share of exact exchange comes from the electronic permittivity in r²SCAN, and wasn't made self-consistent. Fitted to the screening in the random-phase approximation on r²SCAN's bands, its inverse range is 1.24 Å⁻¹.", "The search can still miss a lower structure. In 91 settled defects of a random sample, twelve further random starting structures at each charge that they held lowered the least energy at some Fermi level by over 0.1 eV in 11, in r²SCAN's first supercell. The median of those falls was 0.4 eV (17% of the gap), and the largest 1.9 eV. Counting unstable charges too, 27 of 424 states fell by over 0.1 eV. This record's values include no such further random structures.", "To scale any error here, 0.1 eV is 4.3% of this crystal's gap in HSE06. The tests and other runs of ours that the methods' notes cite mostly used earlier builds of the programs."], "on r²SCAN": ["Aligned by the mean electrostatic potential, HSE06's valence-band top lies 0.29 eV below r²SCAN's, and its conduction-band bottom 0.08 eV above r²SCAN's, whose gap is 1.94 eV with the supercell's settings. Unless it is said below, a deep level stays put while those edges move, so its depth changes by that edge's shift.", "With r²SCAN, VASP also relaxed the states that are stable or nearly so in a larger supercell, of 96 atoms whose images lie 13.4 Å apart, and corrected them likewise. That changed their energies by −0.24 eV at +2, −0.15 eV at +1, −0.11 eV at 0, −0.08 eV at −1 and −0.12 eV at −2. The results include those changes, while the structures and the relaxation that follows a capture are the first cell's. Any other charge takes the change of the nearest one that was repeated. Counting from the valence-band top, the first cell alone gave (+2/+1) at 0.34 eV; (+1/0) at 0.98 eV; (0/−1) at 1.53 eV. A still larger cell might move the formation energy by up to as much again, either way.", "At a charge of 0, it has 4 P at 2.30 Å, where Al had 4 P at 2.37 Å. At a charge of −1, with three unpaired electrons and 67% of the atoms' spin on one Ir, it has 4 P at 2.33 Å, where Al had 4 P at 2.37 Å. At a charge of +1, with one unpaired electron and 61% of the atoms' spin on one Ir, it has 4 P at 2.30 Å, where Al had 4 P at 2.37 Å. At a charge of +2, it has 4 P at 2.29 Å, where Al had 4 P at 2.37 Å. At a charge of −2, with two unpaired electrons and 69% of the atoms' spin on one Ir, it has 4 P at 2.32 Å, where Al had 4 P at 2.37 Å.", "These energies put the crystal 3 meV per atom above its competing phases of other formulas, which is within the functional's error, so it is taken as level with them, which narrows the chemical potentials' range or fixes them.", "At a charge of +1 the defect can capture an electron from the conduction-band bottom, which frees 1.29 eV. The atoms then move, by 2.1 amu^½ Å in mass-weighted distance, and give 0.19 eV to phonons, so the emission peaks at 1.10 eV. Of that relaxation, 0.05 eV is the correction for the cell's size, mostly for the ions' polarisation beyond it. The motion and its forces are only those within the cell. By the forces that set off that motion, the phonons' mean energy is 36 meV, and so the Huang–Rhys factor is 5.4. That makes the band 0.19 eV wide at half its height in the cold, and 0.25 eV at 300 K. The two states' parabolas cross 1.6 eV up, which is the classical barrier to capture without light. Any error in HSE06's gap passes into these energies. Stiff modes rule the phonons' mean energy, so the Huang–Rhys factor is a lower bound. This isn't the light of a transition within Ir's own d or f shells, which wasn't calculated. In our tests of an earlier version of this method in GaN, emission peaks were 0.15 to 0.9 eV too low, or 4 to 26% of its gap.", "Where Ir has a partly filled d or f shell, its levels are less sure, since r²SCAN misplaces such a shell. The spin isn't settled, since in the first supercell, with two unpaired electrons the charge of 0 lies only about 0.01 eV higher than with none; and with one unpaired electron the charge of −1 lies only about 0.10 eV higher than with three; and with no unpaired electrons the charge of −2 lies only about 0.12 eV higher than with two. That near the conduction-band bottom, and at so high a charge, (−1/−2) may not lie in the gap at all, given the error of the correction for the cell's size.", "With the Fermi level at the valence-band top, the formation energy is 13.18 eV at a charge of −4. By these runs that charge is never stable, and in a larger cell the defect may not keep it.", "At a charge of −3, where it isn't stable, the last carriers may be the band's own, which only so small a cell holds near the defect. The size correction reaches 1.6 eV in the first supercell, so the energy at a charge of −3 is less sure. The level (−1/−2) lies inside r²SCAN's own conduction band, and would leave the gap if it moved with that edge to HSE06's.", "The chemical potentials rest on energies at 0 K in r²SCAN, by our DFT code, of the elements, the host and any competing phases, each relaxed within its symmetry and searched for lower magnetic states in small cells. Those phases were picked from lists of known and predicted crystals by earlier calculations and learned potentials' estimates, so one may have been missed. Unmeasured cells that seem to be only the host with a little of the guest weren't counted."], "on HSE06": ["Our DFT code then relaxed the perfect cell and ten of the defect's structures in HSE06, on the same lattice. The perfect cell's atoms hardly moved. The valence-band top and the gap of 2.31 eV are HSE06's by our DFT code for the crystal's own cell, whose atoms were relaxed likewise, but on a k-mesh and with its symmetry kept. That hardly changed the gap.", "At each structure's end our DFT code searched for a lower electronic state, with the net spin free. The atoms were held in that search, so it can miss a state that is lower only once they have moved. For the states that count it found none more than 0.03 eV lower.", "With r²SCAN, VASP also relaxed the states that are stable or nearly so in a larger supercell, of 96 atoms whose images lie 13.4 Å apart, and corrected them likewise. That changed their energies by −0.24 eV at +2, −0.15 eV at +1, −0.11 eV at 0, −0.08 eV at −1 and −0.12 eV at −2. HSE06 wasn't run in that cell, and its energies at those charges are given the same changes. Any other charge takes the change of the nearest one that was repeated.", "As the Fermi level rises through the gap, the defect's charge goes from +2 to +1, then 0, then −1, then −2. (+2/+1) lies 0.32 eV above the valence-band top and 1.99 eV below the conduction-band bottom. (+1/0) lies 0.89 eV above the valence-band top and 1.42 eV below the conduction-band bottom. (0/−1) lies 1.52 eV above the valence-band top and 0.79 eV below the conduction-band bottom. (−1/−2) lies 2.26 eV above the valence-band top and 0.05 eV below the conduction-band bottom.", "Counting from the valence-band top, the study from r²SCAN's energies, in the same gap, has (+2/+1) at 0.44 eV; (+1/0) at 1.02 eV; (0/−1) at 1.56 eV; (−1/−2) at 2.29 eV.", "At a charge of 0, it has 4 P at 2.29 Å, where Al had 4 P at 2.37 Å. At a charge of +1, with one unpaired electron and 40% of the atoms' spin on one Ir, it has 4 P at 2.28 Å, where Al had 4 P at 2.37 Å. At a charge of −1, with three unpaired electrons and 47% of the atoms' spin on one Ir, it has 4 P at 2.33 Å, where Al had 4 P at 2.37 Å. At a charge of +2, it has 4 P at 2.27 Å, where Al had 4 P at 2.37 Å. At a charge of −2, with two unpaired electrons and 47% of the atoms' spin on one Ir, it has 4 P at 2.31 Å, where Al had 4 P at 2.37 Å.", "The defect's own relaxation in HSE06 gained 0.01 eV at +2, 0.01 eV at +1, 0.01 eV at 0, 0.00 eV at −1, 0.00 eV at −2, 0.00 eV at −3 and 0.01 eV at −4.", "At a charge of +1 the defect can capture an electron from the conduction-band bottom, which frees 1.42 eV. The atoms then move, by 2.0 amu^½ Å in mass-weighted distance, and give 0.19 eV to phonons, so the emission peaks at 1.23 eV. Of that relaxation, 0.05 eV is the correction for the cell's size, mostly for the ions' polarisation beyond it. The motion and its forces are only those within the cell. By the forces that set off that motion, the phonons' mean energy is 36 meV, and so the Huang–Rhys factor is 5.1. That makes the band 0.19 eV wide at half its height in the cold, and 0.25 eV at 300 K. The two states' parabolas cross 2.0 eV up, which is the classical barrier to capture without light. Any error in HSE06's gap passes into these energies. Stiff modes rule the phonons' mean energy, so the Huang–Rhys factor is a lower bound. This isn't the light of a transition within Ir's own d or f shells, which wasn't calculated. This hybrid's light, as it's calculated here, wasn't checked against measurement.", "Where Ir has a partly filled d or f shell, its levels are less sure, since its starting structures and spins come from semilocal functionals, and a hybrid too can misplace such a shell. That near the conduction-band bottom, and at so high a charge, (−1/−2) may not lie in the gap at all, given the error of the correction for the cell's size."], "on DD-RSH-CAM": ["Our DFT code then relaxed the perfect cell and ten of the defect's structures in DD-RSH-CAM, on the same lattice. The perfect cell's atoms moved by up to 0.01 Å, which gained 0.01 eV, and the defect's structures were given the same moves beforehand. The valence-band top and the gap of 2.46 eV are DD-RSH-CAM's by our DFT code for the crystal's own cell, whose atoms were relaxed likewise, but on a k-mesh and with its symmetry kept. That widened the gap by 0.01 eV. DD-RSH-CAM's share of exact exchange falls from 100% at short range to 13% at long range, which is the inverse of the crystal's electronic permittivity, and is half way between at 0.4 Å.", "At each structure's end our DFT code searched for a lower electronic state, with the net spin free. The atoms were held in that search, so it can miss a state that is lower only once they have moved. For the states that count it found none more than 0.03 eV lower.", "With r²SCAN, VASP also relaxed the states that are stable or nearly so in a larger supercell, of 96 atoms whose images lie 13.4 Å apart, and corrected them likewise. That changed their energies by −0.24 eV at +2, −0.15 eV at +1, −0.11 eV at 0, −0.08 eV at −1 and −0.12 eV at −2. DD-RSH-CAM wasn't run in that cell, and its energies at those charges are given the same changes. Any other charge takes the change of the nearest one that was repeated.", "As the Fermi level rises through the gap, the defect's charge goes from +2 to +1, then 0, then −1, then −2. (+2/+1) lies 0.40 eV above the valence-band top and 2.06 eV below the conduction-band bottom. (+1/0) lies 0.98 eV above the valence-band top and 1.48 eV below the conduction-band bottom. (0/−1) lies 1.57 eV above the valence-band top and 0.89 eV below the conduction-band bottom. (−1/−2) lies 2.39 eV above the valence-band top and 0.07 eV below the conduction-band bottom.", "Counting from the valence-band top, the study from r²SCAN's energies, in HSE06's gap of 2.3 eV, has (+2/+1) at 0.44 eV; (+1/0) at 1.02 eV; (0/−1) at 1.56 eV; (−1/−2) at 2.29 eV. That puts (+2/+1) 1.87 eV, (+1/0) 1.29 eV, (0/−1) 0.75 eV and (−1/−2) 0.02 eV below HSE06's conduction-band bottom.", "At a charge of 0, it has 4 P at 2.29 Å, where Al had 4 P at 2.37 Å. At a charge of +1, with one unpaired electron and 42% of the atoms' spin on one Ir, it has 4 P at 2.28 Å, where Al had 4 P at 2.37 Å. At a charge of −1, with three unpaired electrons and 49% of the atoms' spin on one Ir, it has 4 P at 2.33 Å, where Al had 4 P at 2.37 Å. At a charge of +2, it has 4 P at 2.26 Å, where Al had 4 P at 2.37 Å. At a charge of −2, with two unpaired electrons and 50% of the atoms' spin on one Ir, it has 4 P at 2.31 Å, where Al had 4 P at 2.37 Å.", "The defect's own relaxation in DD-RSH-CAM gained 0.01 eV at +2, 0.01 eV at +1, 0.01 eV at 0, 0.00 eV at −1, 0.01 eV at −2, 0.01 eV at −3 and 0.01 eV at −4.", "At a charge of +1 the defect can capture an electron from the conduction-band bottom, which frees 1.48 eV. The atoms then move, by 2.1 amu^½ Å in mass-weighted distance, and give 0.20 eV to phonons, so the emission peaks at 1.29 eV. Of that relaxation, 0.05 eV is the correction for the cell's size, mostly for the ions' polarisation beyond it. The motion and its forces are only those within the cell. By the forces that set off that motion, the phonons' mean energy is 35 meV, and so the Huang–Rhys factor is 5.6. That makes the band 0.20 eV wide at half its height in the cold, and 0.25 eV at 300 K. The two states' parabolas cross 2.1 eV up, which is the classical barrier to capture without light. Any error in DD-RSH-CAM's gap passes into these energies. Stiff modes rule the phonons' mean energy, so the Huang–Rhys factor is a lower bound. This isn't the light of a transition within Ir's own d or f shells, which wasn't calculated. This hybrid's light, as it's calculated here, wasn't checked against measurement.", "Where Ir has a partly filled d or f shell, its levels are less sure, since its starting structures and spins come from semilocal functionals, and a hybrid too can misplace such a shell. That near the conduction-band bottom, and at so high a charge, (−1/−2) may not lie in the gap at all, given the error of the correction for the cell's size."]}, "run_times": ["HSE06 single point, with a search for lower states, in our DFT code, 2 runs (48 atoms): 81 to 214 s each on 8 vCPUs (AMD EPYC, Intel Xeon).", "HSE06 relaxation, with a search for lower states, in our DFT code, 11 runs (48 atoms): 49 to 589 s each on 8 vCPUs (AMD EPYC, Intel Xeon).", "HSE06 band edges of the host in our DFT code, 2 runs (8 atoms): 7 to 10 s each on 16 vCPUs (AMD EPYC, Intel Xeon).", "HSE06 relaxation of the host's own cell in our DFT code (8 atoms): 13 s on 8 vCPUs (AMD EPYC).", "DD-RSH-CAM single point, with a search for lower states, in our DFT code, 2 runs (48 atoms): 102 to 113 s each on 8 vCPUs (AMD EPYC).", "DD-RSH-CAM relaxation, with a search for lower states, in our DFT code, 11 runs (48 atoms): 48 to 919 s each on 8 vCPUs (AMD EPYC, Intel Xeon).", "DD-RSH-CAM band edges of the host in our DFT code, 2 runs (8 atoms): 14 to 15 s each on 16 vCPUs (Intel Xeon).", "DD-RSH-CAM relaxation of the host's own cell in our DFT code (8 atoms): 17 s on 8 vCPUs (AMD EPYC).", "HSE06 single point of a reference in our DFT code, 2 runs (1 atoms): 9 to 16 s each on 8 vCPUs (AMD EPYC).", "r²SCAN single point, with a search for lower states, in our DFT code, 6 runs (48 atoms): 32 to 249 s each on 8 vCPUs (AMD EPYC, Intel Xeon).", "r²SCAN single point of a reference in our DFT code, 2 runs (1 atoms): 3 to 5 s each on 8 vCPUs (AMD EPYC).", "G₀W₀ of the host in our DFT code (8 atoms): 9 s on 16 vCPUs (AMD EPYC).", "G₀W₀ of a doped supercell in our DFT code, 2 runs (48 atoms): 32 to 57 s each on 16 vCPUs (AMD EPYC, Intel Xeon)."]}